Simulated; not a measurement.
{"formula": "Ag7CrF12", "space_group": "R-3", "property": "magnetic moments under pressure", "method": {"name": "r²SCAN+U (U = 1 eV on Cr), from cells of slightly less and more volume with the shape and atoms relaxed, at 0 K", "program": "dft", "known_error": "In our tests of r²SCAN on three strongly magnetic metals, the net moment's fall with pressure was within 12% of the measured one in two of them, but three times too small in YFe₂, and in 29 crystals whose d ln m/d ln V was 1 or more, another meta-GGA found no magnetic order in half, and typically differed by a factor of two in the rest."}, "notes": ["The remaining notes are on the crystal's structure and ground state.", "r²SCAN+U can choose the wrong magnetic order, or give one to a crystal that really has none."], "caution": "Some of these results are doubtful; see the notes after them.", "structure": {"cell": {"a": 12.777, "c": 6.186}, "sites": [["Ag", "3a", 0, 0, 0], ["Ag", "18f", 0.0241, 0.4407, 0.1833], ["Cr", "3b", 0, 0, 0.5], ["F", "18f", 0.0136, 0.4256, 0.6925], ["F", "18f", 0.0421, 0.9052, 0.3207]], "relaxed_in": "r²SCAN+U (U = 1 eV on Cr)", "starting_structure": "a calculated one from the Alexandria database"}, "values": {"log_moment_slope_with_log_volume": -0.26, "hydrostatic_bulk_modulus_GPa": 47.4}, "ground_state": {"method": "r²SCAN+U", "program": "dft", "energy_above_hull_meV_per_atom": 66, "magnetic_order": "ferromagnetic"}, "notes_on_the_results": {"notes": ["With 2% less and more volume (steps of 0.02 in ln V), and the shape and atoms relaxed, in the same magnetic order, the pressure changes by +1.00 and −0.90 GPa, which is a bulk modulus of 47.4 GPa. Each 1% of volume changes a by 0.18% and c by 0.64%.", "The integral of the spin density's size, which is 0.25 μB per atom, changes by +0.48% when squeezed and by −0.55% when stretched, so d ln m/d ln V is −0.26. The net moment doesn't change.", "Its elastic constants didn't settle whether the structure is mechanically stable, and these results are for it with its symmetry kept.", "The remaining notes are on the crystal's structure and ground state.", "The ground state's Fermi level lies about 0.3 eV below a gap of about 1.4 eV, with 2 holes between them for every 20 atoms.", "The crystal comes out as a metal with its U, which suits insulators: a U favours moments, and an order of charges or orbitals that would open a gap can be missed."]}, "run_times": {"this_property": ["r²SCAN+U relaxation in a fixed cell, 5 runs (20 atoms, 320 k-points, spin-polarised): from 31 s (1 step) to 1.7 min (5 steps) on 16 vCPUs (AMD EPYC), summing to 5.0 min."]}}